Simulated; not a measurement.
{"formula": "Ca4ZnIn", "space_group": "C2/c", "property": "optical response and colour of a metal", "method": {"name": "r²SCAN", "program": "dft", "known_error": "In our tests on 21 metals, its reflectance near 633 nm missed the measured one by 4 percentage points in the median, but by 19 to 28 in copper, TiN and AuAl₂, and in an earlier test by 38 in VN."}, "notes": ["The spectrum is that of independent particles, without local fields or spin–orbit coupling. The free electrons' damping isn't calculated, but taken as 0.1 eV. The transitions between bands are smeared by 0.1 eV, and their lifetimes, which would smooth peaks and dips, are left out.", "A reflectance is a flat surface's at normal incidence, and the colour is that of its mirror reflection in daylight. They and ε are means over polarisations. The film is free-standing and has that mean ε, and the sunlight is AM1.5G. The sphere is far smaller than the wavelength, and a value for a range is a mean over photon energy.", "The lowest plasmon is taken as the first energy at which ε₁ rises through zero with an ε₂ under 2, or under 5 if that zero is sharp. The strongest peak of energy loss can lie far higher. Over 8 eV ε₁ often grazes zero, so the plasmon can be many eV wide, and another zero could have counted. Its energy hasn't been tested against measurement."], "values": {"unscreened_plasma_energy_of_free_electrons_eV": 2.22, "least_unscreened_plasma_energy_over_polarisations_eV": 1.34, "polarisation_of_plasmon_and_onset": "in the direction in which the crystal conducts best", "lowest_plasmon_eV": 10.27, "interband_onset_eV": null, "reflectance_percent": {"450 nm": 55, "550 nm": 68, "633 nm": 70, "650 nm": 70}, "permittivity_at_633_nm": {"ε1": -11, "ε2": 11}, "interband_ε2": {"0.5 eV": 73, "0.75 eV": 63, "1 eV": 37, "1.25 eV": 25, "1.5 eV": 21, "2 eV": 9.7, "3 eV": 4.0, "5 eV": 3.6}, "plasmonic_quality_−ε1/ε2_at_633_nm": 1.1, "colour_CIELAB": {"L*": 86, "a*": -1, "b*": 10, "C*": 11}, "sunlight_absorbed_by_an_opaque_piece_percent": 34, "daylight_through_a_10_nm_film_percent": 45, "width_of_hyperbolic_range_eV": 0.0, "absorption_of_a_small_sphere_in_water_um2_per_um3": {"400 to 700 nm": 40, "700 to 1350 nm": 5.3}, "mean_interband_ε2_from_800_to_2500_nm": 42}, "structure": {"cell": {"a": 9.436, "b": 14.392, "c": 5.942, "beta": 109.52}, "sites": [["Ca", "8f", 0.1192, 0.1749, 0.0633], ["Ca", "8f", 0.1949, 0.4269, 0.346], ["Zn", "4e", 0, 0.0011, 0.25], ["In", "4e", 0, 0.6328, 0.25]], "relaxed_in": "r²SCAN", "starting_structure": "a calculated one from the Alexandria database"}, "ground_state": {"method": "r²SCAN", "program": "dft", "energy_above_hull_meV_per_atom": 60, "magnetic_order": "none"}, "notes_on_the_results": {"notes": ["The free electrons' plasma energy is 2.22 eV (2.9 at 4° from c, 2.1 nearly perpendicular to the bc plane and 1.3 along b). The plasmon is given for light polarised in the direction in which the crystal conducts best. With the transitions between bands, the lowest plasmon lies at 10.27 eV, where that polarisation's ε₁ rises through zero and ε₂, with the free electrons' part, is 0.36.", "For light polarised in the direction in which the crystal conducts best, the ε₂ of the transitions between bands is already over 1 at 0.3 eV, the lowest energy that is looked at, so no onset is given. A clear window, in which it stays under 1 just above the plasmon, is looked for only where the plasmon lies under 5 eV.", "At 633 nm, by axis, ε is −15 + 11i at 5° from c, −12 + 10i along b and −8.1 + 11i nearly perpendicular to the bc plane. Depending on the polarisation, the reflectance runs from 64 to 75%, a contrast of 11 points.", "Between 0.5 and 5 eV, a small sphere of it in water absorbs with its most prominent peak at 3.34 eV, where its cross-section for each volume is 87 μm² per μm³ and ε is −2.7 + 2.9i for the polarisation that absorbs most. The sphere's plasmon needs ε₁ near −3.5 and a small ε₂.", "From 4.17 eV to 4.71 eV, ε₁ is negative for one polarisation and positive for another, and that is the widest of several such stretches. But to count as hyperbolic it has to be larger in size than ε₂ in both, and no such range is 0.05 eV wide. Within that stretch it comes nearest at 4.32 eV, where ε is −1.4 + 3.5i at 29° from a and 0.18 + 3.6i along b."]}, "run_times": {"this_property": ["r²SCAN single point with independent-particle optics (12 atoms, 200 k-points, 208 bands, k·p interpolation between the k-points): 61 s on 16 vCPUs (AMD EPYC)."]}}